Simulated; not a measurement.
{"property": "XPS core-level shifts at a defect", "host": "rhombohedral LaAlO₃", "formula": "LaAlO3", "space_group": "R-3c", "defect": "a vacancy of O", "symbol": "v_O(+2)", "charge": 2, "series": ["Core-level shifts of the host's atoms around native defects in rhombohedral LaAlO₃"], "method": "Every value is calculated by DFT, and not measured, in the plane-wave PAW program VASP 6.6.1. The cell has 160 sites, on a lattice from r²SCAN in our DFT code, with one mean-value k-point, a cutoff of 410 eV and the PAW files Al_GW, La and O. The start is the lowest state of this charge in an earlier search of many sites, shapes and spins, in r²SCAN and HSE06. Its relaxation is in the meta-GGA r²SCAN, as a closed shell. That state's bonds, charges and core levels are used to choose at most three atoms, within 5.5 Å of the defect. On that structure, r²SCAN, the screened hybrid HSE06 and the GGA PBEsol give each one's binding energy as the difference of two total energies (ΔSCF), without and with a whole core hole. Its electron leaves the cell, the valence electrons relax, and the atoms and the other core electrons are held. The hole has no spin, and there is no spin–orbit coupling. Such an energy holds a constant of the PAW file, so only its shift is given, from a reference in the same supercell. Our own code aligns each cell with the perfect one by its far atoms' core levels, and takes out the potential of a charged defect's images, as Kumagai and Oba's point charges (Phys. Rev. B 89, 195205) in the crystal's calculated static permittivity. Bader charges are from critic2, with the smooth valence density summed in the whole density's basins, so they can differ from all-electron ones. The warm-ups start from neutral atoms' density, which in a charged cell draws a harmless warning from VASP's mixer (BRMIX).", "definitions": "A positive shift is to a higher binding energy. It's that between two peaks of one sample, with one Fermi level, in the limit of few defects. A defect that moves the Fermi level also moves all the peaks together, which isn't counted. A charged defect's own potential is counted, with no screening by free carriers or by a nearby defect of the other sign. The initial-state part is from the Kohn–Sham core level in the ground state, and the screening part is the rest, which is negative where the electrons screen the hole better than at the reference. The final state is the one that an SCF with a closed shell reached, and there are no satellites, widths or intensities. Few atoms lie beside a dilute defect, so a shift doesn't show that its peak could be seen. A small v is a vacancy.", "lab_check": "This method missed its lab check, whose mark was a mean miss of 25%. On 36 shifts of a host's atom with one or two known bonds changed, r²SCAN's mean miss was 0.63 eV, or 56% of the measured shifts' mean size (59% in HSE06 and 52% in PBEsol). Of the 34 that were measured at 0.3 eV or more, it gave 33 the right sign and 1 almost no shift, but it gave the smaller shift of Si–H in silicon the wrong sign. All are lines of O, C, Si, Ge or As, so no metal's line was checked, and none was measured at a lone defect in a bulk crystal. They are of the same bond at a surface, at an interface or in a film, where its strain, screening and charge differ. Our shift was too large in 13 of the 14 where our defect was charged (mostly O–H), and too small in 15 of the 22 where it was neutral. On 6 shifts between two forms of a guest, mostly in heavily doped or implanted samples, r²SCAN's mean miss was 2.55 eV (89%), with every sign right. Most of that miss is from two shifts in SiO₂ between forms of opposite charge, which it made about 2.5 times too large.", "known_error": "In our tests in r²SCAN, a cell about twice as large moved 35 shifts at 16 charged defects by a mean 0.02 eV (1.5% of their mean size) and at most 0.08, and 12 shifts at 6 neutral ones by a mean 0.04 eV (6%) and at most 0.15, at a deep defect in silicon. A cutoff of 600 eV with harder PAW files for the light elements moved 20 shifts by a mean 0.01 eV (0.7%). Like atoms' core levels in the perfect cells differ by up to 0.04 eV, and mostly by under 0.01, so a shift of under 0.1 eV means little. Searching 61 defects again, with three times the random moves, found a lower state at 7 of their 183 stable charges (4%).", "notes": ["In our tests on a few gas molecules, the frozen core of this PAW file for Al put two Al 2p shifts a mean 0.15 eV (12%) off all-electron ΔSCF's in PySCF."], "lines": [{"line": "Al 2p", "atom": "Al2", "which": "the Al whose bonds the defect changes most, or one of several such, which is on or near a site of its own, 2.1 Å from the nearest part of the defect", "neighbours_in_r²SCAN": "5 O at 1.77 to 1.86 Å", "Bader_charge_in_r²SCAN_e": 2.48, "against": "the line of Al in the perfect crystal", "shift_eV": {"r²SCAN": 0.26, "HSE06": 0.3, "PBEsol": 0.27}, "agreement_between_methods": "The three methods agree on the sign. They span 0.04 eV, or 14% of their mean size.", "parts_in_r²SCAN_eV": {"initial_state": 0.28, "screening": -0.02}, "alignment_and_images_included_in_r²SCAN_eV": 0.19, "reference_sites_in_r²SCAN": [{"neighbours": "6 O at 1.90 Å", "Bader_charge_e": 2.52}]}, {"line": "O 1s", "atom": "O17", "which": "of the O at and around the defect, the one with the largest initial-state shift, which is on or near a site of its own, 3.8 Å from the nearest part of the defect", "neighbours_in_r²SCAN": "2 Al at 1.77 to 1.89 Å and 4 La at 2.58 to 2.87 Å", "Bader_charge_in_r²SCAN_e": -1.58, "against": "the line of O in the perfect crystal", "shift_eV": {"r²SCAN": 0.67, "HSE06": 0.68, "PBEsol": 0.62}, "agreement_between_methods": "The three methods agree on the sign. They span 0.06 eV, or 9% of their mean size.", "parts_in_r²SCAN_eV": {"initial_state": 0.53, "screening": 0.14}, "alignment_and_images_included_in_r²SCAN_eV": 0.18, "reference_sites_in_r²SCAN": [{"neighbours": "2 Al at 1.90 Å and 4 La at 2.52 to 2.85 Å", "Bader_charge_e": -1.55}]}], "structure_in_r²SCAN": {"shape": "A 6-fold site of O is empty.", "largest_force_eV_per_Å": 0.02, "triplet_above_the_closed_shell_at_this_structure_and_k_point_eV": 3.61, "nearest_and_most_shifted_atoms": {"columns": "atom, x, y and z (Å from the defect's middle), Bader charge (e), and initial-state shift (eV; Al 2p, La 3d and O 1s) from its own site in the perfect crystal, or for one of the defect's own atoms from its reference", "rows": ["Al1 -1.374 -1.009 1.193 +2.48 +0.27", "Al2 1.563 0.686 -1.193 +2.48 +0.28", "O3 -1.293 0.651 2.034 -1.57 +0.53", "O4 0.089 1.450 -2.040 -1.57 +0.52", "O5 1.468 2.068 0.053 -1.57 +0.51", "O6 -2.528 -0.239 -0.051 -1.57 +0.50", "O7 0.200 -1.478 2.069 -1.56 +0.47", "O8 1.183 -0.910 -2.072 -1.56 +0.47", "O9 -1.037 -2.360 -0.038 -1.56 +0.46", "O10 2.562 -0.284 0.038 -1.56 +0.46", "La11 -1.318 2.281 -0.001 +2.15 +0.23", "La12 1.472 0.675 2.270 +2.15 +0.10", "La13 -1.321 -0.937 -2.270 +2.15 +0.10", "La14 1.469 -2.544 0.000 +2.15 +0.03", "O15 -2.566 1.304 -2.210 -1.55 +0.14", "O16 0.157 2.877 2.216 -1.55 +0.14", "O17 -2.550 -1.842 2.216 -1.58 +0.53", "O18 2.875 1.290 -2.210 -1.58 +0.53"]}, "primitive_cell_Å": ["-2.6844 1.5498 4.3704", "-2.6844 -1.5498 -4.3704", "0.0000 -3.0997 4.3704"], "supercell_matrix": [[-1, 1, -1], [-1, 1, 3], [3, 1, -1]], "nearest_image_Å": 13.1}, "run_times": ["r²SCAN relaxation in VASP, with core levels and a triplet's single point (159 atoms): 2,715 s on 16 vCPUs (Intel Xeon).", "r²SCAN relaxation of the perfect cell in VASP, with core levels (160 atoms): 335 s on 16 vCPUs (Intel Xeon).", "r²SCAN single point in VASP, and its Bader charges in critic2, 2 runs (159 to 160 atoms): 338 to 457 s each on 16 vCPUs (AMD EPYC, Intel Xeon).", "r²SCAN single points without a core hole and with each, in VASP, from a semilocal warm-up, 3 runs (159 to 160 atoms): 584 to 1,796 s each on 16 vCPUs (AMD EPYC, Intel Xeon).", "HSE06 single point without a core hole, in VASP, from a semilocal warm-up, 2 runs (159 to 160 atoms): 1,939 to 2,095 s each on 16 vCPUs (AMD EPYC).", "HSE06 single point with a core hole, in VASP, from a semilocal warm-up, 4 runs (159 to 160 atoms): 1,308 to 2,111 s each on 16 vCPUs (AMD EPYC, Intel Xeon).", "PBEsol single points without a core hole and with each, in VASP, from a semilocal warm-up, 3 runs (159 to 160 atoms): 439 to 694 s each on 16 vCPUs (AMD EPYC, Intel Xeon).", "PBEsol single point without a core hole, in VASP, from a semilocal warm-up (160 atoms): 353 s on 16 vCPUs (AMD EPYC)."]}